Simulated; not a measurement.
{"formula": "NiCuSn4", "space_group": "P4/mmm", "property": "plasma frequency and Fermi velocity", "method": {"name": "r²SCAN", "program": "The DFT code and BoltzTraP2 26.3.1", "known_error": "In our tests on 28 metals, its plasma frequencies missed the measured ones by 13% in the median and were mostly too high, most of all in the magnets Fe and FeSn, at 1.7 and 2.6 times the measured."}, "notes": ["BoltzTraP2 interpolated the bands from 990 irreducible k-points. The sums over the Fermi surface are at 300 K, without spin–orbit coupling. The plasma frequency is Drude's, unscreened. All electrons are taken to have one mean free path λ, which isn't calculated. Correlations that make electrons heavier are left out.", "The remaining notes are on the crystal's structure and ground state.", "r²SCAN puts grey tin, the reference for Sn, about 0.1 eV per atom too far below white tin, the metal (against the real difference in Mehl et al., arXiv:2010.07168). So a metal's formation energy can be about 0.1 eV too high for each Sn atom, as our fit to measured intermetallics also finds, with a wide scatter. That changes its energy above the hull only where elemental Sn is a competing phase."], "values": {"plasma_frequency_eV": 6.35, "rms_fermi_velocity_1e5_m_per_s": 9.28, "resistivity_times_mean_free_path_1e-16_ohm_m2": 11.9, "lowest_plasma_frequency_eV": 6.14, "highest_plasma_frequency_eV": 6.74, "resistivity_times_mean_free_path_along_best_axis_1e-16_ohm_m2": 10.8, "resistivity_times_mean_free_path_along_worst_axis_1e-16_ohm_m2": 12.6}, "structure": {"cell": {"a": 4.468, "c": 6.337}, "sites": [["Ni", "1a", 0, 0, 0], ["Cu", "1d", 0.5, 0.5, 0.5], ["Sn", "4i", 0, 0.5, 0.2443]], "relaxed_in": "r²SCAN", "starting_structure": "a calculated one from the Alexandria database"}, "ground_state": {"method": "r²SCAN", "program": "dft", "energy_above_hull_meV_per_atom": 69, "magnetic_order": "none"}, "notes_on_the_results": {"notes": ["The plasma frequency is 6.14 eV in the ab plane and 6.74 along c, with a root mean square of 6.35. On their own k-mesh, these sums have 0.38 states per eV and atom at the Fermi level.", "The resistivity times λ is 12.6 × 10⁻¹⁶ Ω m² in the ab plane and 10.8 along c, with a harmonic mean of 11.9."]}, "run_times": {"this_property": ["r²SCAN single point with band energies, 2 runs (6 atoms, 384 k-points): 13 s (bands at 72 k-points) and 15 s (bands at 168 k-points) on 4 vCPUs (AMD EPYC).", "r²SCAN single point with band energies, 5 runs (6 atoms, 384 k-points): from 8 s (bands at 320 k-points) to 13 s (bands at 990 k-points) on 16 vCPUs (AMD EPYC), summing to 48 s.", "BoltzTraP2, band interpolation and Boltzmann transport, 4 runs (6 atoms): from 12 s (3 bands, 72 irreducible k-points) to 19 s (4 bands, 990 irreducible k-points) on 4 vCPUs (AMD EPYC), summing to 55 s.", "Together these used 18 vCPU-minutes."]}}